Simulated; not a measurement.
{"material": "amorphous B₁O₀.₃₃N₀.₇₈ on 4H-SiC", "family": "amorphous insulators on GaN and silicon carbide", "design": {"channel": "4H-SiC", "host": "B", "guest": null, "share": 0.4, "nitrogen": 0.7}, "what": "one periodic stack of amorphous B₁O₀.₃₃N₀.₇₈ and 4H-SiC(0001), with two interfaces", "formula": "B68C120H24N60O24Si120", "method": "Quenched from the melt with the learned potential PET-MAD, and partly relaxed in r²SCAN with the channel's inner planes held. The barriers use this stack's line-up, HSE06 edges for the channel, and dielectric-dependent PBE0 edges for the vibrating glass. The channel is two mirrored halves, whose backs are capped with hydrogen and face each other across a gap.", "check_against_measurements": {"summary": "Barriers for holes were compared with 18 photoemission values from three groups, mostly of simple oxides on GaN. A change of insulator within one group's values was 0.63 eV off, against 1.03 eV for predicting no change, but among the metal oxides alone it was hardly better than predicting no change. Barriers for electrons failed the same check (1.6 eV off, no better than no change), and oxynitrides, the interface's own dipole and the other properties are unchecked.", "properties": {"barrier for holes": {"bar": "missed, with an error in a change of 0.63 eV, where 0.5 was allowed and predicting no change gives 1.03", "least_change_taken_as_resolved": "0.65 eV"}}, "failed": {"barrier for electrons": "an error in a change of 1.63 eV, against a bar of 0.50 and 1.60 for predicting no change"}}, "known_limit": "Against 12 measured cases on GaN and SiC, ten of this method's conduction edges were within about 0.8 eV, as often high as low. MgO's was about 3 eV too low, and that of an oxide of Al and Ti 1.5 eV too high. So a change in the barrier for electrons between insulators was no better than predicting none.", "caveats": ["By our own rule, a cell is partly crystallised if its cations' strongest Bragg peak is over half a perfect crystal's. Glassy ones have 0.15 to 0.4 of it, and some lie between.", "The hybrid's gaps of these glasses can miss those of real films by about 2 eV either way. Silica's is 9.9 eV against a measured 8.9 (Afanas'ev and Stesmans, 2000), and MgO's barriers on GaN are 2.3 eV for holes and 0.1 for electrons, against a measured 1.2 and 2.8 (Supardan and colleagues, 2019)."], "quench_ps": 13.8, "partly_crystallised": false, "strongest_bragg_peak_of_the_cations": 0.12, "barriers_ev": {"electrons": 2.485, "holes": 0.555}, "r2scan_gap_at_one_k_point_ev": 1.136, "largest_force_left_ev_angstrom": 0.083, "structure_from_learned_potential": {"lattice_angstrom": [[9.228, 5.328, 0.0], [-9.228, 5.328, 0.0], [0.0, 0.0, 46.387]], "sites_fractional": [["Si", 0.9969, 0.4984, 0.5894], ["Si", 0.1573, 0.8334, 0.5922], ["Si", 0.0029, 0.0092, 0.5928], ["Si", 0.1673, 0.3371, 0.5886], ["Si", 0.3233, 0.6616, 0.5906], ["Si", 0.3346, 0.1697, 0.5841], ["Si", 0.505, 0.5161, 0.5921], ["Si", 0.6681, 0.8346, 0.591], ["Si", 0.498, 0.0024, 0.5895], ["Si", 0.6772, 0.336, 0.5933], ["Si", 0.8366, 0.6719, 0.5915], ["Si", 0.8237, 0.1561, 0.5911], ["C", 0.1629, 0.6691, 0.5771], ["C", 0.3292, 0.9994, 0.5774], ["C", 0.1683, 0.1704, 0.5772], ["C", 0.3346, 0.5025, 0.5766], ["C", 0.4958, 0.8315, 0.5788], ["C", 0.5044, 0.3393, 0.5819], ["C", 0.6691, 0.6703, 0.5767], ["C", 0.8338, 0.999, 0.5772], ["C", 0.6648, 0.1671, 0.577], ["C", 0.8325, 0.5013, 0.5773], ["C", 0.0007, 0.8422, 0.5774], ["C", 0.9941, 0.3279, 0.5767], ["Si", 0.1656, 0.6672, 0.5365], ["Si", 0.3318, 0.9988, 0.5359], ["Si", 0.1658, 0.1664, 0.5357], ["Si", 0.334, 0.5013, 0.5362], ["Si", 0.4992, 0.8325, 0.5369], ["Si", 0.502, 0.3354, 0.5368], ["Si", 0.6674, 0.6679, 0.5366], ["Si", 0.8336, 0.9991, 0.5366], ["Si", 0.6676, 0.1675, 0.5365], ["Si", 0.8334, 0.5001, 0.5368], ["Si", 0.9996, 0.8349, 0.537], ["Si", 0.9981, 0.3319, 0.5363], ["C", 0.1667, 0.5, 0.523], ["C", 0.3333, 0.8333, 0.523], ["C", 0.1667, 1.0, 0.523], ["C", 0.3333, 0.3333, 0.523], ["C", 0.5, 0.6667, 0.523], ["C", 0.5, 0.1667, 0.523], ["C", 0.6667, 0.5, 0.523], ["C", 0.8333, 0.8333, 0.523], ["C", 0.6667, 1.0, 0.523], ["C", 0.8333, 0.3333, 0.523], ["C", 0.0, 0.6667, 0.523], ["C", 0.0, 0.1667, 0.523], ["Si", 0.1667, 0.5, 0.4822], ["Si", 0.3333, 0.8333, 0.4822], ["Si", 0.1667, 1.0, 0.4822], ["Si", 0.3333, 0.3333, 0.4822], ["Si", 0.5, 0.6667, 0.4822], ["Si", 0.5, 0.1667, 0.4822], ["Si", 0.6667, 0.5, 0.4822], ["Si", 0.8333, 0.8333, 0.4822], ["Si", 0.6667, 1.0, 0.4822], ["Si", 0.8333, 0.3333, 0.4822], ["Si", 0.0, 0.6667, 0.4822], ["Si", 0.0, 0.1667, 0.4822], ["C", 0.1667, 0.6667, 0.4686], ["C", 0.3333, 0.0, 0.4686], ["C", 0.1667, 0.1667, 0.4686], ["C", 0.3333, 0.5, 0.4686], ["C", 0.5, 0.8333, 0.4686], ["C", 0.5, 0.3333, 0.4686], ["C", 0.6667, 0.6667, 0.4686], ["C", 0.8333, 0.0, 0.4686], ["C", 0.6667, 0.1667, 0.4686], ["C", 0.8333, 0.5, 0.4686], ["C", 0.0, 0.8333, 0.4686], ["C", 0.0, 0.3333, 0.4686], ["Si", 0.1667, 0.6667, 0.4279], ["Si", 0.3333, 0.0, 0.4279], ["Si", 0.1667, 0.1667, 0.4279], ["Si", 0.3333, 0.5, 0.4279], ["Si", 0.5, 0.8333, 0.4279], ["Si", 0.5, 0.3333, 0.4279], ["Si", 0.6667, 0.6667, 0.4279], ["Si", 0.8333, 0.0, 0.4279], ["Si", 0.6667, 0.1667, 0.4279], ["Si", 0.8333, 0.5, 0.4279], ["Si", 0.0, 0.8333, 0.4279], ["Si", 0.0, 0.3333, 0.4279], ["C", 1.0, 0.5, 0.4145], ["C", 0.1667, 0.8333, 0.4145], ["C", 0.0, 0.0, 0.4145], ["C", 0.1667, 0.3333, 0.4145], ["C", 0.3333, 0.6667, 0.4145], ["C", 0.3333, 0.1667, 0.4145], ["C", 0.5, 0.5, 0.4145], ["C", 0.6667, 0.8333, 0.4145], ["C", 0.5, 1.0, 0.4145], ["C", 0.6667, 0.3333, 0.4145], ["C", 0.8333, 0.6667, 0.4145], ["C", 0.8333, 0.1667, 0.4145], ["Si", 1.0, 0.5, 0.3737], ["Si", 0.1667, 0.8333, 0.3737], ["Si", 0.0, 0.0, 0.3737], ["Si", 0.1667, 0.3333, 0.3737], ["Si", 0.3333, 0.6667, 0.3737], ["Si", 0.3333, 0.1667, 0.3737], ["Si", 0.5, 0.5, 0.3737], ["Si", 0.6667, 0.8333, 0.3737], ["Si", 0.5, 1.0, 0.3737], ["Si", 0.6667, 0.3333, 0.3737], ["Si", 0.8333, 0.6667, 0.3737], ["Si", 0.8333, 0.1667, 0.3737], ["C", 0.1667, 0.6667, 0.3601], ["C", 0.3333, 0.0, 0.3601], ["C", 0.1667, 0.1667, 0.3601], ["C", 0.3333, 0.5, 0.3601], ["C", 0.5, 0.8333, 0.3601], ["C", 0.5, 0.3333, 0.3601], ["C", 0.6667, 0.6667, 0.3601], ["C", 0.8333, 0.0, 0.3601], ["C", 0.6667, 0.1667, 0.3601], ["C", 0.8333, 0.5, 0.3601], ["C", 0.0, 0.8333, 0.3601], ["C", 0.0, 0.3333, 0.3601], ["H", 0.1667, 0.6667, 0.337], ["H", 0.3333, 0.0, 0.337], ["H", 0.1667, 0.1667, 0.337], ["H", 0.3333, 0.5, 0.337], ["H", 0.5, 0.8333, 0.337], ["H", 0.5, 0.3333, 0.337], ["H", 0.6667, 0.6667, 0.337], ["H", 0.8333, 0.0, 0.337], ["H", 0.6667, 0.1667, 0.337], ["H", 0.8333, 0.5, 0.337], ["H", 0.0, 0.8333, 0.337], ["H", 0.0, 0.3333, 0.337], ["Si", 0.9982, 0.5065, 0.0005], ["Si", 0.169, 0.8401, 0.9993], ["Si", 0.9887, 0.9922, 0.0028], ["Si", 0.1636, 0.332, 0.0012], ["Si", 0.3294, 0.6659, 0.9983], ["Si", 0.3192, 0.1607, 0.9983], ["Si", 0.4991, 0.4985, 0.9992], ["Si", 0.6596, 0.8348, 0.0038], ["Si", 0.5069, 0.0067, 0.9991], ["Si", 0.657, 0.3269, 0.0006], ["Si", 0.8351, 0.6634, 0.0012], ["Si", 0.8314, 0.1651, 0.0012], ["C", 0.1673, 0.6715, 0.0129], ["C", 0.336, 0.0041, 0.0118], ["C", 0.1587, 0.1624, 0.0142], ["C", 0.3339, 0.5018, 0.0126], ["C", 0.4919, 0.8333, 0.0138], ["C", 0.4904, 0.3291, 0.0127], ["C", 0.6665, 0.667, 0.0128], ["C", 0.8285, 0.9989, 0.0159], ["C", 0.6674, 0.1692, 0.0147], ["C", 0.827, 0.4951, 0.0139], ["C", 0.0, 0.8309, 0.0143], ["C", 0.9984, 0.337, 0.0127], ["Si", 0.1675, 0.6682, 0.054], ["Si", 0.3343, 0.0011, 0.0536], ["Si", 0.1659, 0.1661, 0.0547], ["Si", 0.334, 0.5008, 0.0539], ["Si", 0.4974, 0.8333, 0.0544], ["Si", 0.4974, 0.3319, 0.0539], ["Si", 0.6667, 0.6663, 0.0543], ["Si", 0.8327, 0.0002, 0.0556], ["Si", 0.6668, 0.1673, 0.0547], ["Si", 0.8323, 0.4986, 0.0546], ["Si", 0.0004, 0.8326, 0.0548], ["Si", 0.9996, 0.3342, 0.0541], ["C", 0.1667, 0.5, 0.0677], ["C", 0.3333, 0.8333, 0.0677], ["C", 0.1667, 1.0, 0.0677], ["C", 0.3333, 0.3333, 0.0677], ["C", 0.5, 0.6667, 0.0677], ["C", 0.5, 0.1667, 0.0677], ["C", 0.6667, 0.5, 0.0677], ["C", 0.8333, 0.8333, 0.0677], ["C", 0.6667, 1.0, 0.0677], ["C", 0.8333, 0.3333, 0.0677], ["C", 0.0, 0.6667, 0.0677], ["C", 0.0, 0.1667, 0.0677], ["Si", 0.1667, 0.5, 0.1086], ["Si", 0.3333, 0.8333, 0.1086], ["Si", 0.1667, 1.0, 0.1086], ["Si", 0.3333, 0.3333, 0.1086], ["Si", 0.5, 0.6667, 0.1086], ["Si", 0.5, 0.1667, 0.1086], ["Si", 0.6667, 0.5, 0.1086], ["Si", 0.8333, 0.8333, 0.1086], ["Si", 0.6667, 1.0, 0.1086], ["Si", 0.8333, 0.3333, 0.1086], ["Si", 0.0, 0.6667, 0.1086], ["Si", 0.0, 0.1667, 0.1086], ["C", 0.1667, 0.6667, 0.1222], ["C", 0.3333, 0.0, 0.1222], ["C", 0.1667, 0.1667, 0.1222], ["C", 0.3333, 0.5, 0.1222], ["C", 0.5, 0.8333, 0.1222], ["C", 0.5, 0.3333, 0.1222], ["C", 0.6667, 0.6667, 0.1222], ["C", 0.8333, 0.0, 0.1222], ["C", 0.6667, 0.1667, 0.1222], ["C", 0.8333, 0.5, 0.1222], ["C", 0.0, 0.8333, 0.1222], ["C", 0.0, 0.3333, 0.1222], ["Si", 0.1667, 0.6667, 0.1629], ["Si", 0.3333, 0.0, 0.1629], ["Si", 0.1667, 0.1667, 0.1629], ["Si", 0.3333, 0.5, 0.1629], ["Si", 0.5, 0.8333, 0.1629], ["Si", 0.5, 0.3333, 0.1629], ["Si", 0.6667, 0.6667, 0.1629], ["Si", 0.8333, 0.0, 0.1629], ["Si", 0.6667, 0.1667, 0.1629], ["Si", 0.8333, 0.5, 0.1629], ["Si", 0.0, 0.8333, 0.1629], ["Si", 0.0, 0.3333, 0.1629], ["C", 1.0, 0.5, 0.1763], ["C", 0.1667, 0.8333, 0.1763], ["C", 0.0, 0.0, 0.1763], ["C", 0.1667, 0.3333, 0.1763], ["C", 0.3333, 0.6667, 0.1763], ["C", 0.3333, 0.1667, 0.1763], ["C", 0.5, 0.5, 0.1763], ["C", 0.6667, 0.8333, 0.1763], ["C", 0.5, 1.0, 0.1763], ["C", 0.6667, 0.3333, 0.1763], ["C", 0.8333, 0.6667, 0.1763], ["C", 0.8333, 0.1667, 0.1763], ["Si", 1.0, 0.5, 0.2171], ["Si", 0.1667, 0.8333, 0.2171], ["Si", 0.0, 0.0, 0.2171], ["Si", 0.1667, 0.3333, 0.2171], ["Si", 0.3333, 0.6667, 0.2171], ["Si", 0.3333, 0.1667, 0.2171], ["Si", 0.5, 0.5, 0.2171], ["Si", 0.6667, 0.8333, 0.2171], ["Si", 0.5, 1.0, 0.2171], ["Si", 0.6667, 0.3333, 0.2171], ["Si", 0.8333, 0.6667, 0.2171], ["Si", 0.8333, 0.1667, 0.2171], ["C", 0.1667, 0.6667, 0.2307], ["C", 0.3333, 0.0, 0.2307], ["C", 0.1667, 0.1667, 0.2307], ["C", 0.3333, 0.5, 0.2307], ["C", 0.5, 0.8333, 0.2307], ["C", 0.5, 0.3333, 0.2307], ["C", 0.6667, 0.6667, 0.2307], ["C", 0.8333, 0.0, 0.2307], ["C", 0.6667, 0.1667, 0.2307], ["C", 0.8333, 0.5, 0.2307], ["C", 0.0, 0.8333, 0.2307], ["C", 0.0, 0.3333, 0.2307], ["H", 0.1667, 0.6667, 0.2538], ["H", 0.3333, 0.0, 0.2538], ["H", 0.1667, 0.1667, 0.2538], ["H", 0.3333, 0.5, 0.2538], ["H", 0.5, 0.8333, 0.2538], ["H", 0.5, 0.3333, 0.2538], ["H", 0.6667, 0.6667, 0.2538], ["H", 0.8333, 0.0, 0.2538], ["H", 0.6667, 0.1667, 0.2538], ["H", 0.8333, 0.5, 0.2538], ["H", 0.0, 0.8333, 0.2538], ["H", 0.0, 0.3333, 0.2538], ["N", 0.2962, 0.6368, 0.9608], ["B", 0.8865, 0.6492, 0.8533], ["B", 0.5826, 0.3985, 0.7976], ["N", 0.529, 0.628, 0.7693], ["O", 0.2868, 0.3746, 0.88], ["N", 0.6244, 0.4792, 0.7364], ["B", 0.0539, 0.4086, 0.785], ["B", 0.8406, 0.9206, 0.7476], ["N", 0.1622, 0.311, 0.965], ["N", 0.0573, 0.8343, 0.7628], ["B", 0.5032, 0.4553, 0.8435], ["N", 0.5342, 0.4867, 0.8131], ["N", 0.8743, 0.3752, 0.8481], ["B", 0.0784, 0.2128, 0.6407], ["B", 0.3094, 0.5762, 0.8111], ["B", 0.0412, 0.9997, 0.8972], ["B", 0.6964, 0.9635, 0.8421], ["B", 0.9285, 0.1984, 0.7373], ["B", 0.5131, 0.5958, 0.799], ["O", 0.5251, 0.2492, 0.7129], ["O", 0.1053, 0.6788, 0.6672], ["N", 0.556, 0.0383, 0.9627], ["N", 0.5057, 0.5648, 0.863], ["N", 0.263, 0.7365, 0.7074], ["B", 0.5485, 0.3896, 0.7114], ["B", 0.6907, 0.2703, 0.6572], ["N", 0.4691, 0.9916, 0.7127], ["B", 0.1435, 0.561, 0.9505], ["B", 0.237, 0.0463, 0.863], ["N", 0.6779, 0.8305, 0.8508], ["O", 0.5081, 0.4496, 0.69], ["O", 0.5193, 0.5649, 0.6263], ["O", 0.1692, 0.8673, 0.9633], ["N", 0.6437, 0.8554, 0.9673], ["B", 0.2774, 0.7179, 0.7374], ["N", 0.8976, 0.7891, 0.8508], ["B", 0.9392, 0.8986, 0.9415], ["B", 0.8213, 0.8559, 0.8638], ["O", 0.2736, 0.6135, 0.6252], ["B", 0.1385, 0.9423, 0.784], ["O", 0.6169, 0.1747, 0.9193], ["B", 0.5216, 0.134, 0.699], ["B", 0.9386, 0.4809, 0.8261], ["N", 0.1597, 0.4865, 0.9253], ["B", 0.9206, 0.148, 0.6828], ["B", 0.0214, 0.8869, 0.8328], ["N", 0.8344, 0.3576, 0.6708], ["N", 0.0654, 0.9436, 0.9242], ["B", 0.503, 0.2213, 0.8624], ["B", 0.943, 0.8487, 0.7783], ["N", 0.7934, 0.8225, 0.9286], ["B", 0.3634, 0.8737, 0.6947], ["B", 0.6846, 0.0143, 0.9545], ["N", 0.9387, 0.4291, 0.796], ["O", 0.4667, 0.3213, 0.8536], ["B", 0.5439, 0.693, 0.8454], ["B", 0.5303, 0.5333, 0.9319], ["N", 0.5129, 0.6303, 0.7223], ["B", 0.148, 0.4805, 0.6294], ["B", 0.9793, 0.7851, 0.6393], ["B", 0.1794, 0.9839, 0.9483], ["N", 0.7891, 0.5379, 0.8734], ["B", 0.151, 0.2808, 0.7644], ["N", 0.0245, 0.0641, 0.63], ["N", 0.5131, 0.059, 0.7652], ["B", 0.4853, 0.7018, 0.7472], ["B", 0.3863, 0.9918, 0.7851], ["N", 0.8893, 0.9611, 0.8865], ["N", 0.8511, 0.6859, 0.627], ["B", 0.9273, 0.728, 0.7493], ["N", 0.1585, 0.348, 0.6257], ["O", 0.7888, 0.1081, 0.626], ["O", 0.8175, 0.1327, 0.9666], ["N", 0.8252, 0.7886, 0.757], ["N", 0.011, 0.5414, 0.9634], ["O", 0.3292, 0.8258, 0.8587], ["B", 0.8733, 0.4125, 0.6414], ["O", 0.5614, 0.6835, 0.6711], ["B", 0.4138, 0.9613, 0.8727], ["O", 0.489, 0.0181, 0.6237], ["O", 0.7254, 0.4384, 0.8024], ["N", 0.2526, 0.2534, 0.7687], ["O", 0.0527, 0.2337, 0.6694], ["N", 0.0082, 0.4759, 0.6267], ["B", 0.9184, 0.3656, 0.696], ["O", 0.8505, 0.6475, 0.9657], ["O", 0.8882, 0.5691, 0.9208], ["O", 0.967, 0.6209, 0.8329], ["B", 0.4048, 0.5045, 0.8868], ["N", 0.6687, 0.8387, 0.629], ["O", 0.5239, 0.9672, 0.8879], ["N", 0.7121, 0.0078, 0.9211], ["N", 0.7235, 0.3427, 0.6292], ["N", 0.1519, 0.2369, 0.921], ["N", 0.8941, 0.5839, 0.7432], ["B", 0.7464, 0.4607, 0.7446], ["N", 0.5612, 0.1476, 0.6687], ["B", 0.7896, 0.9417, 0.9104], ["B", 0.4815, 0.9537, 0.7423], ["N", 0.8351, 0.0038, 0.6697], ["B", 0.202, 0.8046, 0.6526], ["B", 0.5673, 0.5717, 0.744], ["B", 0.1301, 0.6369, 0.693], ["B", 0.7559, 0.9832, 0.6422], ["B", 0.206, 0.2425, 0.8927], ["N", 0.5286, 0.4933, 0.9623], ["B", 0.6064, 0.4227, 0.9497], ["B", 0.0219, 0.5683, 0.7358], ["N", 0.7291, 0.3265, 0.757], ["B", 0.9151, 0.5842, 0.9497], ["N", 0.3427, 0.899, 0.6652], ["N", 0.4302, 0.566, 0.9173], ["N", 0.4989, 0.2766, 0.7802], ["B", 0.3283, 0.8473, 0.8308], ["N", 0.454, 0.6666, 0.8193], ["B", 0.5887, 0.6924, 0.6422], ["O", 0.957, 0.9563, 0.9683], ["N", 0.0243, 0.507, 0.7082], ["N", 0.6502, 0.2573, 0.8633], ["B", 0.5242, 0.5895, 0.6932], ["B", 0.9439, 0.9693, 0.6556], ["B", 0.7501, 0.225, 0.847], ["N", 0.3545, 0.8788, 0.8043], ["B", 0.6205, 0.0568, 0.9081], ["N", 0.6322, 0.314, 0.9628], ["B", 0.7723, 0.4016, 0.8642], ["N", 0.7296, 0.0935, 0.8371], ["N", 0.629, 0.4839, 0.9204], ["N", 0.1658, 0.1058, 0.8797], ["N", 0.9033, 0.2305, 0.7078], ["B", 0.1987, 0.2161, 0.9495], ["O", 0.1593, 0.9398, 0.8438], ["N", 0.2864, 0.0471, 0.7835], ["B", 0.3397, 0.1971, 0.7772], ["N", 0.2616, 0.1305, 0.9601], ["B", 0.5999, 0.1774, 0.9487], ["N", 0.037, 0.3081, 0.7603], ["B", 0.7652, 0.5362, 0.905], ["B", 0.5772, 0.2149, 0.7651], ["B", 0.8017, 0.3923, 0.7847], ["N", 0.8708, 0.0506, 0.7442], ["B", 0.1413, 0.3513, 0.9357], ["N", 0.1338, 0.8343, 0.6288], ["B", 0.4629, 0.0236, 0.6518], ["B", 0.3161, 0.5732, 0.9337], ["N", 0.3852, 0.0773, 0.8681], ["N", 0.0157, 0.9236, 0.8037], ["B", 0.6952, 0.801, 0.9489], ["N", 0.188, 0.4832, 0.8004], ["O", 0.9688, 0.8635, 0.664], ["O", 0.1482, 0.6372, 0.752], ["N", 0.4239, 0.7958, 0.7496]]}, "structure_after_r2scan": {"lattice_angstrom": [[9.228, 5.328, 0.0], [-9.228, 5.328, 0.0], [0.0, 0.0, 46.387]], "sites_fractional": [["Si", 0.0005, 0.4995, 0.5896], ["Si", 0.1603, 0.8341, 0.5921], ["Si", 0.0055, 0.0095, 0.5927], ["Si", 0.1696, 0.3379, 0.5888], ["Si", 0.3269, 0.6628, 0.5905], ["Si", 0.3365, 0.1696, 0.5847], ["Si", 0.5072, 0.5166, 0.5922], ["Si", 0.6703, 0.8353, 0.5912], ["Si", 0.4999, 0.0044, 0.5896], ["Si", 0.6807, 0.3366, 0.5936], ["Si", 0.8391, 0.6717, 0.5918], ["Si", 0.8253, 0.1565, 0.5912], ["C", 0.166, 0.6699, 0.5769], ["C", 0.3311, 0.9999, 0.5769], ["C", 0.1706, 0.1713, 0.577], ["C", 0.337, 0.5031, 0.5763], ["C", 0.4983, 0.8334, 0.5789], ["C", 0.5067, 0.3401, 0.5821], ["C", 0.6715, 0.6709, 0.5767], ["C", 0.836, 0.9997, 0.577], ["C", 0.6667, 0.1676, 0.5767], ["C", 0.8354, 0.5019, 0.5771], ["C", 0.0027, 0.8419, 0.5772], ["C", 0.9963, 0.3285, 0.5766], ["Si", 0.1659, 0.6673, 0.5366], ["Si", 0.3318, 0.9988, 0.5359], ["Si", 0.1661, 0.1664, 0.5358], ["Si", 0.3344, 0.5013, 0.5363], ["Si", 0.4996, 0.8327, 0.5371], ["Si", 0.5019, 0.3351, 0.5368], ["Si", 0.6679, 0.6681, 0.5367], ["Si", 0.8339, 0.999, 0.5367], ["Si", 0.6679, 0.1675, 0.5366], ["Si", 0.834, 0.5, 0.5369], ["Si", 0.9999, 0.8348, 0.537], ["Si", 0.9981, 0.3317, 0.5365], ["C", 0.1667, 0.5, 0.523], ["C", 0.3333, 0.8333, 0.523], ["C", 0.1667, 1.0, 0.523], ["C", 0.3333, 0.3333, 0.523], ["C", 0.5, 0.6667, 0.523], ["C", 0.5, 0.1667, 0.523], ["C", 0.6667, 0.5, 0.523], ["C", 0.8333, 0.8333, 0.523], ["C", 0.6667, 1.0, 0.523], ["C", 0.8333, 0.3333, 0.523], ["C", 0.0, 0.6667, 0.523], ["C", 0.0, 0.1667, 0.523], ["Si", 0.1667, 0.5, 0.4822], ["Si", 0.3333, 0.8333, 0.4822], ["Si", 0.1667, 1.0, 0.4822], ["Si", 0.3333, 0.3333, 0.4822], ["Si", 0.5, 0.6667, 0.4822], ["Si", 0.5, 0.1667, 0.4822], ["Si", 0.6667, 0.5, 0.4822], ["Si", 0.8333, 0.8333, 0.4822], ["Si", 0.6667, 1.0, 0.4822], ["Si", 0.8333, 0.3333, 0.4822], ["Si", 0.0, 0.6667, 0.4822], ["Si", 0.0, 0.1667, 0.4822], ["C", 0.1667, 0.6667, 0.4686], ["C", 0.3333, 0.0, 0.4686], ["C", 0.1667, 0.1667, 0.4686], ["C", 0.3333, 0.5, 0.4686], ["C", 0.5, 0.8333, 0.4686], ["C", 0.5, 0.3333, 0.4686], ["C", 0.6667, 0.6667, 0.4686], ["C", 0.8333, 0.0, 0.4686], ["C", 0.6667, 0.1667, 0.4686], ["C", 0.8333, 0.5, 0.4686], ["C", 0.0, 0.8333, 0.4686], ["C", 0.0, 0.3333, 0.4686], ["Si", 0.1667, 0.6667, 0.4279], ["Si", 0.3333, 0.0, 0.4279], ["Si", 0.1667, 0.1667, 0.4279], ["Si", 0.3333, 0.5, 0.4279], ["Si", 0.5, 0.8333, 0.4279], ["Si", 0.5, 0.3333, 0.4279], ["Si", 0.6667, 0.6667, 0.4279], ["Si", 0.8333, 0.0, 0.4279], ["Si", 0.6667, 0.1667, 0.4279], ["Si", 0.8333, 0.5, 0.4279], ["Si", 0.0, 0.8333, 0.4279], ["Si", 0.0, 0.3333, 0.4279], ["C", 1.0, 0.5, 0.4145], ["C", 0.1667, 0.8333, 0.4145], ["C", 0.0, 0.0, 0.4145], ["C", 0.1667, 0.3333, 0.4145], ["C", 0.3333, 0.6667, 0.4145], ["C", 0.3333, 0.1667, 0.4145], ["C", 0.5, 0.5, 0.4145], ["C", 0.6667, 0.8333, 0.4145], ["C", 0.5, 1.0, 0.4145], ["C", 0.6667, 0.3333, 0.4145], ["C", 0.8333, 0.6667, 0.4145], ["C", 0.8333, 0.1667, 0.4145], ["Si", 1.0, 0.5, 0.3737], ["Si", 0.1667, 0.8333, 0.3737], ["Si", 0.0, 0.0, 0.3737], ["Si", 0.1667, 0.3333, 0.3737], ["Si", 0.3333, 0.6667, 0.3737], ["Si", 0.3333, 0.1667, 0.3737], ["Si", 0.5, 0.5, 0.3737], ["Si", 0.6667, 0.8333, 0.3737], ["Si", 0.5, 1.0, 0.3737], ["Si", 0.6667, 0.3333, 0.3737], ["Si", 0.8333, 0.6667, 0.3737], ["Si", 0.8333, 0.1667, 0.3737], ["C", 0.1667, 0.6667, 0.3601], ["C", 0.3333, 0.0, 0.3601], ["C", 0.1667, 0.1667, 0.3601], ["C", 0.3333, 0.5, 0.3601], ["C", 0.5, 0.8333, 0.3601], ["C", 0.5, 0.3333, 0.3601], ["C", 0.6667, 0.6667, 0.3601], ["C", 0.8333, 0.0, 0.3601], ["C", 0.6667, 0.1667, 0.3601], ["C", 0.8333, 0.5, 0.3601], ["C", 0.0, 0.8333, 0.3601], ["C", 0.0, 0.3333, 0.3601], ["H", 0.1667, 0.6667, 0.337], ["H", 0.3333, 0.0, 0.337], ["H", 0.1667, 0.1667, 0.337], ["H", 0.3333, 0.5, 0.337], ["H", 0.5, 0.8333, 0.337], ["H", 0.5, 0.3333, 0.337], ["H", 0.6667, 0.6667, 0.337], ["H", 0.8333, 0.0, 0.337], ["H", 0.6667, 0.1667, 0.337], ["H", 0.8333, 0.5, 0.337], ["H", 0.0, 0.8333, 0.337], ["H", 0.0, 0.3333, 0.337], ["Si", 0.0001, 0.5037, 0.0004], ["Si", 0.1702, 0.8368, 0.9995], ["Si", 0.99, 0.9895, 0.0024], ["Si", 0.1646, 0.3288, 0.0006], ["Si", 0.3306, 0.6625, 0.998], ["Si", 0.321, 0.1579, 0.9982], ["Si", 0.501, 0.4953, 0.9985], ["Si", 0.6615, 0.8323, 0.0031], ["Si", 0.5085, 0.0034, 0.9987], ["Si", 0.6583, 0.3238, 0.0004], ["Si", 0.8372, 0.6614, 0.0009], ["Si", 0.8327, 0.1622, 0.001], ["C", 0.1687, 0.6689, 0.013], ["C", 0.3375, 0.0013, 0.012], ["C", 0.1598, 0.1599, 0.0141], ["C", 0.3351, 0.4987, 0.0125], ["C", 0.4936, 0.8305, 0.0137], ["C", 0.4921, 0.3267, 0.0128], ["C", 0.668, 0.6646, 0.0125], ["C", 0.8302, 0.9967, 0.0158], ["C", 0.6686, 0.1664, 0.0147], ["C", 0.8283, 0.4927, 0.0138], ["C", 0.0014, 0.8289, 0.0144], ["C", 0.9996, 0.3342, 0.0127], ["Si", 0.1678, 0.6678, 0.0539], ["Si", 0.3348, 0.0008, 0.0536], ["Si", 0.1659, 0.1655, 0.0544], ["Si", 0.3343, 0.5002, 0.0536], ["Si", 0.4976, 0.8328, 0.0542], ["Si", 0.4975, 0.3315, 0.0538], ["Si", 0.6669, 0.666, 0.054], ["Si", 0.8329, 0.9998, 0.0553], ["Si", 0.6669, 0.1669, 0.0546], ["Si", 0.8323, 0.4981, 0.0544], ["Si", 0.0005, 0.8323, 0.0547], ["Si", 0.9996, 0.3335, 0.054], ["C", 0.1667, 0.5, 0.0677], ["C", 0.3333, 0.8333, 0.0677], ["C", 0.1667, 1.0, 0.0677], ["C", 0.3333, 0.3333, 0.0677], ["C", 0.5, 0.6667, 0.0677], ["C", 0.5, 0.1667, 0.0677], ["C", 0.6667, 0.5, 0.0677], ["C", 0.8333, 0.8333, 0.0677], ["C", 0.6667, 1.0, 0.0677], ["C", 0.8333, 0.3333, 0.0677], ["C", 0.0, 0.6667, 0.0677], ["C", 0.0, 0.1667, 0.0677], ["Si", 0.1667, 0.5, 0.1086], ["Si", 0.3333, 0.8333, 0.1086], ["Si", 0.1667, 1.0, 0.1086], ["Si", 0.3333, 0.3333, 0.1086], ["Si", 0.5, 0.6667, 0.1086], ["Si", 0.5, 0.1667, 0.1086], ["Si", 0.6667, 0.5, 0.1086], ["Si", 0.8333, 0.8333, 0.1086], ["Si", 0.6667, 1.0, 0.1086], ["Si", 0.8333, 0.3333, 0.1086], ["Si", 0.0, 0.6667, 0.1086], ["Si", 0.0, 0.1667, 0.1086], ["C", 0.1667, 0.6667, 0.1222], ["C", 0.3333, 0.0, 0.1222], ["C", 0.1667, 0.1667, 0.1222], ["C", 0.3333, 0.5, 0.1222], ["C", 0.5, 0.8333, 0.1222], ["C", 0.5, 0.3333, 0.1222], ["C", 0.6667, 0.6667, 0.1222], ["C", 0.8333, 0.0, 0.1222], ["C", 0.6667, 0.1667, 0.1222], ["C", 0.8333, 0.5, 0.1222], ["C", 0.0, 0.8333, 0.1222], ["C", 0.0, 0.3333, 0.1222], ["Si", 0.1667, 0.6667, 0.1629], ["Si", 0.3333, 0.0, 0.1629], ["Si", 0.1667, 0.1667, 0.1629], ["Si", 0.3333, 0.5, 0.1629], ["Si", 0.5, 0.8333, 0.1629], ["Si", 0.5, 0.3333, 0.1629], ["Si", 0.6667, 0.6667, 0.1629], ["Si", 0.8333, 0.0, 0.1629], ["Si", 0.6667, 0.1667, 0.1629], ["Si", 0.8333, 0.5, 0.1629], ["Si", 0.0, 0.8333, 0.1629], ["Si", 0.0, 0.3333, 0.1629], ["C", 1.0, 0.5, 0.1763], ["C", 0.1667, 0.8333, 0.1763], ["C", 0.0, 0.0, 0.1763], ["C", 0.1667, 0.3333, 0.1763], ["C", 0.3333, 0.6667, 0.1763], ["C", 0.3333, 0.1667, 0.1763], ["C", 0.5, 0.5, 0.1763], ["C", 0.6667, 0.8333, 0.1763], ["C", 0.5, 1.0, 0.1763], ["C", 0.6667, 0.3333, 0.1763], ["C", 0.8333, 0.6667, 0.1763], ["C", 0.8333, 0.1667, 0.1763], ["Si", 1.0, 0.5, 0.2171], ["Si", 0.1667, 0.8333, 0.2171], ["Si", 0.0, 0.0, 0.2171], ["Si", 0.1667, 0.3333, 0.2171], ["Si", 0.3333, 0.6667, 0.2171], ["Si", 0.3333, 0.1667, 0.2171], ["Si", 0.5, 0.5, 0.2171], ["Si", 0.6667, 0.8333, 0.2171], ["Si", 0.5, 1.0, 0.2171], ["Si", 0.6667, 0.3333, 0.2171], ["Si", 0.8333, 0.6667, 0.2171], ["Si", 0.8333, 0.1667, 0.2171], ["C", 0.1667, 0.6667, 0.2307], ["C", 0.3333, 0.0, 0.2307], ["C", 0.1667, 0.1667, 0.2307], ["C", 0.3333, 0.5, 0.2307], ["C", 0.5, 0.8333, 0.2307], ["C", 0.5, 0.3333, 0.2307], ["C", 0.6667, 0.6667, 0.2307], ["C", 0.8333, 0.0, 0.2307], ["C", 0.6667, 0.1667, 0.2307], ["C", 0.8333, 0.5, 0.2307], ["C", 0.0, 0.8333, 0.2307], ["C", 0.0, 0.3333, 0.2307], ["H", 0.1667, 0.6667, 0.2538], ["H", 0.3333, 0.0, 0.2538], ["H", 0.1667, 0.1667, 0.2538], ["H", 0.3333, 0.5, 0.2538], ["H", 0.5, 0.8333, 0.2538], ["H", 0.5, 0.3333, 0.2538], ["H", 0.6667, 0.6667, 0.2538], ["H", 0.8333, 0.0, 0.2538], ["H", 0.6667, 0.1667, 0.2538], ["H", 0.8333, 0.5, 0.2538], ["H", 0.0, 0.8333, 0.2538], ["H", 0.0, 0.3333, 0.2538], ["N", 0.2983, 0.6333, 0.9607], ["B", 0.9009, 0.6476, 0.8538], ["B", 0.6012, 0.4, 0.7985], ["N", 0.5558, 0.636, 0.7698], ["O", 0.2974, 0.3687, 0.8798], ["N", 0.6546, 0.4905, 0.7363], ["B", 0.0713, 0.4086, 0.7856], ["B", 0.8693, 0.9239, 0.7459], ["N", 0.1623, 0.3044, 0.9646], ["N", 0.0842, 0.8322, 0.7649], ["B", 0.5191, 0.4559, 0.8439], ["N", 0.5547, 0.4904, 0.8137], ["N", 0.8938, 0.3747, 0.8494], ["B", 0.0858, 0.2147, 0.641], ["B", 0.327, 0.5752, 0.8117], ["B", 0.0528, 0.9941, 0.8973], ["B", 0.7129, 0.9639, 0.8422], ["B", 0.9476, 0.2021, 0.737], ["B", 0.5339, 0.5991, 0.7993], ["O", 0.5544, 0.2595, 0.7133], ["O", 0.115, 0.6852, 0.6674], ["N", 0.5589, 0.033, 0.9624], ["N", 0.5154, 0.5636, 0.8634], ["N", 0.2726, 0.7476, 0.7077], ["B", 0.577, 0.3993, 0.7119], ["B", 0.7015, 0.2739, 0.6571], ["N", 0.4847, 0.998, 0.7123], ["B", 0.1453, 0.5537, 0.9503], ["B", 0.2519, 0.0416, 0.8628], ["N", 0.6923, 0.8295, 0.8511], ["O", 0.5322, 0.4559, 0.6903], ["O", 0.5228, 0.566, 0.6261], ["O", 0.1733, 0.862, 0.9638], ["N", 0.6467, 0.8519, 0.9667], ["B", 0.2976, 0.7216, 0.7368], ["N", 0.9107, 0.7865, 0.8506], ["B", 0.9438, 0.8909, 0.9415], ["B", 0.8352, 0.8545, 0.8636], ["O", 0.281, 0.6166, 0.6249], ["B", 0.1604, 0.9444, 0.7854], ["O", 0.6228, 0.169, 0.9192], ["B", 0.5405, 0.1407, 0.6992], ["B", 0.959, 0.4807, 0.8275], ["N", 0.1641, 0.4808, 0.9253], ["B", 0.9287, 0.1508, 0.683], ["B", 0.0359, 0.8839, 0.8328], ["N", 0.8459, 0.3607, 0.6705], ["N", 0.0718, 0.9372, 0.9247], ["B", 0.5201, 0.2207, 0.8622], ["B", 0.9676, 0.853, 0.7785], ["N", 0.7992, 0.8186, 0.9282], ["B", 0.3737, 0.8828, 0.6948], ["B", 0.689, 0.0103, 0.9541], ["N", 0.9578, 0.4298, 0.7973], ["O", 0.4855, 0.3228, 0.8541], ["B", 0.5573, 0.6929, 0.846], ["B", 0.5321, 0.5244, 0.9314], ["N", 0.5335, 0.6329, 0.7228], ["B", 0.1557, 0.4839, 0.6299], ["B", 0.9835, 0.7852, 0.6395], ["B", 0.1838, 0.9788, 0.9486], ["N", 0.7999, 0.5348, 0.8734], ["B", 0.1666, 0.2814, 0.7646], ["N", 0.029, 0.0658, 0.6296], ["N", 0.532, 0.0641, 0.7645], ["B", 0.5084, 0.7062, 0.7475], ["B", 0.405, 0.9954, 0.7844], ["N", 0.9033, 0.9594, 0.8864], ["N", 0.8552, 0.6864, 0.627], ["B", 0.9572, 0.7304, 0.7504], ["N", 0.164, 0.3499, 0.6258], ["O", 0.7877, 0.107, 0.6257], ["O", 0.8204, 0.1302, 0.9664], ["N", 0.8575, 0.7953, 0.7558], ["N", 0.0133, 0.5353, 0.9632], ["O", 0.3488, 0.8247, 0.8564], ["B", 0.8826, 0.417, 0.6414], ["O", 0.5731, 0.6848, 0.6713], ["B", 0.4306, 0.9595, 0.8704], ["O", 0.4889, 0.0254, 0.6233], ["O", 0.7408, 0.4313, 0.8045], ["N", 0.2717, 0.2581, 0.7684], ["O", 0.0637, 0.2327, 0.6698], ["N", 0.0167, 0.4803, 0.6266], ["B", 0.9315, 0.37, 0.6959], ["O", 0.8558, 0.6455, 0.9656], ["O", 0.8898, 0.5615, 0.921], ["O", 0.9849, 0.6201, 0.8342], ["B", 0.4129, 0.5004, 0.8866], ["N", 0.6738, 0.8393, 0.629], ["O", 0.5371, 0.964, 0.8869], ["N", 0.7214, 0.0051, 0.9205], ["N", 0.7321, 0.346, 0.629], ["N", 0.1609, 0.2329, 0.9207], ["N", 0.9202, 0.5852, 0.7446], ["B", 0.7714, 0.4662, 0.7459], ["N", 0.5729, 0.1519, 0.6685], ["B", 0.7998, 0.939, 0.9097], ["B", 0.502, 0.9591, 0.7417], ["N", 0.8415, 0.0081, 0.6692], ["B", 0.2093, 0.8116, 0.653], ["B", 0.5928, 0.5777, 0.7443], ["B", 0.1415, 0.6444, 0.6934], ["B", 0.759, 0.984, 0.6424], ["B", 0.2192, 0.2368, 0.8927], ["N", 0.532, 0.4872, 0.9619], ["B", 0.6083, 0.4147, 0.9493], ["B", 0.044, 0.5648, 0.7368], ["N", 0.7501, 0.3307, 0.7582], ["B", 0.9177, 0.5786, 0.9497], ["N", 0.3492, 0.9085, 0.6654], ["N", 0.4353, 0.562, 0.9173], ["N", 0.518, 0.283, 0.7799], ["B", 0.3446, 0.843, 0.8283], ["N", 0.472, 0.6678, 0.8194], ["B", 0.596, 0.693, 0.6424], ["O", 0.958, 0.9506, 0.9681], ["N", 0.04, 0.5104, 0.7079], ["N", 0.667, 0.2552, 0.8637], ["B", 0.5433, 0.5926, 0.6938], ["B", 0.9485, 0.9712, 0.6553], ["B", 0.7693, 0.2246, 0.8478], ["N", 0.3682, 0.8753, 0.8018], ["B", 0.6301, 0.0537, 0.9073], ["N", 0.6329, 0.3066, 0.9627], ["B", 0.788, 0.3998, 0.8644], ["N", 0.7478, 0.0943, 0.8366], ["N", 0.6309, 0.4744, 0.9201], ["N", 0.182, 0.0991, 0.8808], ["N", 0.9141, 0.2346, 0.7078], ["B", 0.2013, 0.2097, 0.9494], ["O", 0.1716, 0.9328, 0.8444], ["N", 0.307, 0.0531, 0.7841], ["B", 0.3593, 0.2026, 0.7774], ["N", 0.265, 0.126, 0.9603], ["B", 0.6031, 0.1713, 0.9483], ["N", 0.0526, 0.3096, 0.7604], ["B", 0.7688, 0.529, 0.9045], ["B", 0.5964, 0.2204, 0.7653], ["B", 0.8204, 0.3923, 0.7862], ["N", 0.8982, 0.0537, 0.7421], ["B", 0.146, 0.3449, 0.935], ["N", 0.1389, 0.8373, 0.6288], ["B", 0.4699, 0.0304, 0.6519], ["B", 0.3208, 0.5688, 0.9336], ["N", 0.4016, 0.0756, 0.8667], ["N", 0.0347, 0.928, 0.8041], ["B", 0.7015, 0.8022, 0.948], ["N", 0.2062, 0.4804, 0.8008], ["O", 0.9735, 0.8655, 0.6636], ["O", 0.1732, 0.6309, 0.7517], ["N", 0.4459, 0.8005, 0.748]]}, "definitions": "The barrier for holes is the channel's valence edge less the insulator's, and that for electrons is the insulator's conduction edge less the channel's. By our own rule, the glass's valence edge passes over one filled level for every 20 anions, which in oxides usually puts it 0.2 to 0.7 eV under the highest, and with nitrogen can put it further. Its conduction edge passes over up to as many empty levels that are spread over fewer than ten atoms.", "run_times": ["r²SCAN and HSE06 on the channel's crystal (8 atoms): 8 s on 16 vCPUs (Intel Xeon).", "melt, quench and vibrations of the glass with PET-MAD, 6 runs (150 atoms): 3,141 to 7,347 s each on 4 vCPUs (AMD EPYC).", "r²SCAN relaxation of the glass in the DFT code, 6 runs (150 atoms): 185 to 853 s each on 16 vCPUs (AMD EPYC, Intel Xeon).", "levels of the glass in the DFT code, once with HSE06 and twice with dielectric-dependent PBE0, 6 runs (150 atoms): 237 to 1,122 s each on 16 vCPUs (AMD EPYC, Intel Xeon).", "melt and quench of the insulator on the channel with PET-MAD, 10 runs (320 atoms): 1,036 to 2,466 s each on 16 vCPUs (AMD EPYC).", "r²SCAN relaxation of the stack in the DFT code, 10 runs (416 atoms): 170 to 564 s each on 16 vCPUs (AMD EPYC, Intel Xeon)."]}